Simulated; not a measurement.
{"formula": "BaAu2GeSeS3", "space_group": "P1", "property": "spin–orbit splittings at the band edges", "method": {"name": "r²SCAN with spin–orbit coupling", "program": "dft", "known_error": "In our tests on 11 semiconductors with no atom heavier than tellurium, r²SCAN's split-off energies were typically 5% under the measured ones (in Carrier and Wei, arXiv:cond-mat/0403409), while its gaps are usually too narrow, and its spin splittings have had only one test against measurement (Sakano et al., arXiv:1205.3005)."}, "notes": ["The bands, and so the gap, were made self-consistent with spin–orbit coupling, with no atom moved.", "Coordinates of k are in the reciprocal axes of the conventional cell."], "caution": "The crystal's structure or ground state is in some doubt; see the notes after the results.", "structure": {"cell": {"a": 6.446, "b": 6.433, "c": 6.47, "alpha": 77.91, "beta": 59.81, "gamma": 61.16}, "sites": [["Ba", "1a", 0, 0, 0], ["Au", "1a", 0.4932, 0.3255, 0.6812], ["Au", "1a", 0.5015, 0.6955, 0.3339], ["Ge", "1a", 0.9923, 0.502, 0.512], ["Se", "1a", 0.3791, 0.4968, 0.1607], ["S", "1a", 0.0283, 0.5038, 0.8389], ["S", "1a", 0.6373, 0.8373, 0.5223], ["S", "1a", 0.9596, 0.1734, 0.5017]], "relaxed_in": "r²SCAN+rVV10", "starting_structure": "a calculated one from the Open Quantum Materials Database"}, "values": {"r²SCAN_gap_without_the_coupling_eV": 1.03, "r²SCAN_gap_with_the_coupling_eV": 0.97, "valence_top_at": "near k = (0.06, −0.47, 0.53)", "conduction_bottom_at": "near k = (0.01, 0, 0)", "valence_spin_splitting_meV": 27, "valence_spin_splitting_coefficient_α_eV_Å": 0.27, "conduction_spin_splitting_meV": 6, "conduction_spin_splitting_coefficient_α_eV_Å": 0.26}, "ground_state": {"method": "r²SCAN+rVV10", "program": "dft", "energy_above_hull_meV_per_atom": 32, "magnetic_order": "none"}, "notes_on_the_results": {"notes": ["Without the coupling, neither edge is a threefold level that lies clear of the other bands, so no split-off energy is given.", "Spins at the valence edge: the band's two branches lie 27 meV apart. The edge lies 0.061 Å⁻¹ from the zone-boundary point k = (0, 0.5, −0.5), where time reversal makes them meet, and 6.3 meV higher than the band there. Near that point they part by 2αk, with a linear coefficient α of 0.27 eV Å roughly across [1 3 −1] and 0.18 along it. The spins point towards the point or away from it, in a radial pattern, one way where k lies roughly along [1 −1 −1] and the other way where it lies across that. Their component along any one axis makes up at most 44% of their squared length, with each direction of k weighted by its splitting squared. Rashba's pattern makes up 1% of the spins' squared length, with the same weights.", "Spins at the conduction edge: the band's two branches lie 6.2 meV apart. The edge lies 0.013 Å⁻¹ from Γ, where time reversal makes them meet, and under 1 meV lower than the band there. Near Γ they part by 2αk, with a linear coefficient α of 0.26 eV Å roughly along [3 −1 0], 0.14 roughly along [2 −2 −3], and 0.05 at right angles to both. The spins point towards the point or away from it, in a radial pattern, one way where k lies along [1 0 0] and the other way where it lies across that. Their component along any one axis makes up at most 74% of their squared length, with each direction of k weighted by its splitting squared. Rashba's pattern makes up 4% of the spins' squared length, with the same weights.", "The remaining notes are on the crystal's structure and ground state.", "At its size, the gap in r²SCAN+rVV10 is typically 20 to 40% too narrow, by our tests, and can be under half the real one."]}, "run_times": {"this_property": ["r²SCAN single point (8 atoms, 4×4×4 k-mesh): 15 s on 4 vCPUs (AMD EPYC).", "r²SCAN single point (8 atoms, 6×6×6 k-mesh): 18 s on 16 vCPUs (AMD EPYC).", "r²SCAN single point with band energies (8 atoms, 4×4×4 k-mesh, bands at 228 k-points): 18 s on 16 vCPUs (AMD EPYC).", "r²SCAN single point with band energies (8 atoms, 4×4×4 k-mesh, bands at 30 k-points): 19 s on 4 vCPUs (AMD EPYC).", "r²SCAN+SOC single point with band energies (8 atoms, 4×4×4 k-mesh, with a search for the band edges over many further k-points): 58 s on 16 vCPUs (AMD EPYC).", "Together these used 27 vCPU-minutes."]}}